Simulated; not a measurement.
{"formula": "Mg2InAl", "space_group": "R-3m", "property": "orbital make-up of the electronic states", "method": {"name": "r²SCAN, with Löwdin's projections of the states", "program": "our DFT code", "known_error": "In our tests on 61 crystals, our DFT code and VASP agreed within 0.05 eV on a centre and 1 point on a share nine times in ten, but another choice of orbitals often changes a share by 10 to 60% of itself, and typically moves a centre by 0.1 eV, or by 0.3 for an early metal's d and 0.7 for a metal's p."}, "notes": ["Our DFT code projects the states on free atoms' orbitals, made orthogonal by Löwdin's method, and our own script averages over energy, so counts and shares are approximate.", "A shell's centre is the mean energy of the middle 80% of its filled states, over all its element's atoms, and its marks are the means around their 10% and 90% points. Its count includes its share of the bonds, so a formally empty shell has one too.", "Energies are from the Fermi level, and states are counted down to −17 eV. A shell may have gaps between its marks, so its centre is a mean and needn't be a level. Weight in a distant band can pull a mark far out, and the centre too.", "Densities of states are of both spins, and are converged to about 5%, except beside narrow peaks and in dips. Those at the Fermi level are averaged over about 0.1 eV, so beside a steep edge they take in its tail.", "The rest of the states lies in shells that aren't named, such as most elements' outer s, or in no orbital, as between the atoms. Most metals' empty p shells aren't projected on, so their neighbours' counts and shares take in part of that weight.", "These states are calculated without spin–orbit coupling, which would split In 5p."], "structure": {"cell": {"a": 3.211, "c": 28.706}, "sites": [["Mg", "6c", 0, 0, 0.2465], ["In", "3a", 0, 0, 0], ["Al", "3b", 0, 0, 0.5]], "relaxed_in": "r²SCAN", "starting_structure": "a calculated one from the Alexandria database"}, "values": {"filled_shells": {"In 5s": {"electrons_per_atom": 1.4, "centre_eV": -5.18, "lower_mark_eV": -8.8, "upper_mark_eV": -1.2}, "In 5p": {"electrons_per_atom": 2.6, "centre_eV": -3.19, "lower_mark_eV": -7.2, "upper_mark_eV": -0.6}, "Al 3p": {"electrons_per_atom": 2.7, "centre_eV": -2.95, "lower_mark_eV": -6.4, "upper_mark_eV": -0.6}}, "states_at_the_fermi_level_per_eV_per_atom": 0.37, "mean_states_per_eV_per_atom_in_ranges_from_the_fermi_level": {"−1.5 to 0 eV": 0.39, "−0.3 to 0 eV": 0.37, "0 to 0.3 eV": 0.38, "0 to 1.5 eV": 0.37}, "shares_at_the_fermi_level_percent": {"Al 3p": 29, "In 5p": 28, "In 5s": 8, "the rest": 36}, "states_at_the_fermi_level_per_eV_per_atom_of_its_element": {"In 5s": 0.11, "In 5p": 0.41, "Al 3p": 0.43}}, "ground_state": {"method": "r²SCAN", "program": "our DFT code", "energy_above_hull_meV_per_atom": 94, "magnetic_order": "none"}, "notes_on_the_results": {"notes": ["Within 1.5 eV of the Fermi level the density of states, per eV and atom and averaged over about 0.1 eV, is highest (0.45) at the upper end of that range. Within 1.5 eV of the Fermi level it is lowest (0.31) at +1.05 eV."]}, "run_times": {"this_property": ["Our DFT code, r²SCAN single point with density of states (4 atoms, 13×13×13 k-mesh, 24×24×24 k-mesh for the density of states): 16 s on 16 vCPUs (Intel Xeon)."]}}